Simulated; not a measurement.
{"formula": "YNbAl4", "space_group": "F-43m", "property": "orbital make-up of the electronic states", "method": {"name": "r²SCAN, with Löwdin's projections of the states", "program": "our DFT code", "known_error": "In our tests on 61 crystals, our DFT code and VASP agreed within 0.05 eV on a centre and 1 point on a share nine times in ten, but another choice of orbitals often changes a share by 10 to 60% of itself, and typically moves a centre by 0.1 eV, or by 0.3 for an early metal's d and 0.7 for a metal's p."}, "notes": ["Our DFT code projects the states on free atoms' orbitals, made orthogonal by Löwdin's method, and our own script averages over energy, so counts and shares are approximate.", "A shell's centre is the mean energy of the middle 80% of its filled states, over all its element's atoms, and its marks are the means around their 10% and 90% points. Its count includes its share of the bonds, so a formally empty shell has one too.", "Energies are from the Fermi level, and states are counted down to −17 eV. A shell may have gaps between its marks, so its centre is a mean and needn't be a level. Weight in a distant band can pull a mark far out, and the centre too.", "Densities of states are of both spins, and are converged to about 5%, except beside narrow peaks and in dips. Those at the Fermi level are averaged over about 0.1 eV, so beside a steep edge they take in its tail.", "The rest of the states lies in shells that aren't named, such as most elements' outer s, or in no orbital, as between the atoms. Most metals' empty p shells aren't projected on, so their neighbours' counts and shares take in part of that weight.", "The d shell of Y is wide enough to take in part of the neighbours' states, so its weight in the filled states and at the Fermi level can be too high."], "caution": "The crystal's structure or ground state is in some doubt; see the notes after the results.", "values": {"filled_shells": {"Y 4d": {"electrons_per_atom": 2.3, "centre_eV": -2.24, "lower_mark_eV": -5.8, "upper_mark_eV": -0.5}, "Nb 4d": {"electrons_per_atom": 4.4, "centre_eV": -1.49, "lower_mark_eV": -4.1, "upper_mark_eV": -0.3}, "Al 3p": {"electrons_per_atom": 2.2, "centre_eV": -3.7, "lower_mark_eV": -7.9, "upper_mark_eV": -1.2}}, "states_at_the_fermi_level_per_eV_per_atom": 0.087, "mean_states_per_eV_per_atom_in_ranges_from_the_fermi_level": {"−1.5 to 0 eV": 0.61, "−0.3 to 0 eV": 0.42, "0 to 0.3 eV": 0.13, "0 to 1.5 eV": 0.5}, "shares_at_the_fermi_level_percent": {"Nb 4d": 64, "Y 4d": 18, "Al 3p": 13, "the rest": 6}, "states_at_the_fermi_level_per_eV_per_atom_of_its_element": {"Y 4d": 0.092, "Nb 4d": 0.33, "Al 3p": 0.017}}, "structure": {"cell": {"a": 7.537}, "sites": [["Y", "4a", 0, 0, 0], ["Nb", "4c", 0.25, 0.25, 0.25], ["Al", "16e", 0.6243, 0.6243, 0.6243]], "relaxed_in": "r²SCAN", "starting_structure": "a calculated one from the Alexandria database"}, "ground_state": {"method": "r²SCAN", "program": "our DFT code", "energy_above_hull_meV_per_atom": 85, "magnetic_order": "none"}, "notes_on_the_results": {"notes": ["Within 1.5 eV of the Fermi level the density of states, per eV and atom and averaged over about 0.1 eV, is highest (0.95) at −0.80 eV. It stays above half of that from −1.58 to −0.58 eV, which reaches beyond those 1.5 eV. Within 1.5 eV of the Fermi level it is lowest (0.064) at +0.05 eV.", "The remaining notes are on the crystal's structure and ground state.", "The ground state's bands, in r²SCAN, touch or overlap only slightly, and that functional can close a real gap."]}, "run_times": {"this_property": ["Our DFT code, r²SCAN single point with density of states (6 atoms, 8×8×8 k-mesh, 15×15×15 k-mesh for the density of states): 11 s on 4 vCPUs (AMD EPYC)."]}}